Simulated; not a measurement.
{"formula": "C17H15CdNO6", "space_group": "C2/c", "property": "orbital make-up of the electronic states", "method": {"name": "r²SCAN+rVV10, with Löwdin's projections of the states", "program": "our DFT code", "known_error": "In our tests on 61 crystals, our DFT code and VASP agreed within 0.05 eV on a centre and 1 point on a share nine times in ten, but another choice of orbitals often changes a share by 10 to 60% of itself, and typically moves a centre by 0.1 eV, or by 0.3 for an early metal's d and 0.7 for a metal's p."}, "notes": ["Our DFT code projects the states on free atoms' orbitals, made orthogonal by Löwdin's method, and our own script averages over energy, so counts and shares are approximate.", "A shell's centre is the mean energy of the middle 80% of its filled states, over all its element's atoms, and its marks are the means around their 10% and 90% points. Its count includes its share of the bonds, so a formally empty shell has one too.", "What a shell has below the lowest energy that is counted, as in the 2s bands of N, O and F, is left out, so its count can be short.", "In our tests against measurement (in arXiv:1505.05245 and arXiv:2007.11150), r²SCAN put the d states of Zn and Cd 1.6 to 3.2 eV too high.", "Energies are from the valence-band top, and states are counted down to −12 eV, or −17 for Cd 4d. A shell may have gaps between its marks, so its centre is a mean and needn't be a level. Weight in a distant band can pull a mark far out, and the centre too.", "The shares of the highest filled and the lowest empty state are means over any states that are degenerate with them. Those within 0.3 eV can differ, since a flatter band nearby can outweigh that state.", "The rest of the states lies in shells that aren't named, such as most elements' outer s, or in no orbital, as between the atoms. Most metals' empty p shells aren't projected on, so their neighbours' counts and shares take in part of that weight.", "The remaining notes are on the crystal's structure and ground state.", "The gap in r²SCAN+rVV10 is typically 20 to 30% too narrow, by our tests."], "structure": {"cell": {"a": 10.053, "b": 20.693, "c": 7.569, "beta": 107.81}, "sites": [["N", "4e", 0, 0.2457, 0.25], ["H", "4e", 0, 0.8518, 0.25], ["H", "8f", 0.0226, 0.256, 0.5958], ["H", "8f", 0.0243, 0.453, 0.5953], ["H", "8f", 0.1355, 0.4135, 0.9135], ["H", "8f", 0.1364, 0.2963, 0.9134], ["H", "8f", 0.2048, 0.0295, 0.2151], ["H", "8f", 0.2142, 0.2413, 0.3188], ["H", "8f", 0.2253, 0.1223, 0.3326], ["Cd", "4e", 0, 0.3556, 0.25], ["C", "4e", 0, 0.0396, 0.25], ["C", "4e", 0, 0.1105, 0.25], ["C", "4e", 0, 0.9041, 0.25], ["C", "8f", 0.0213, 0.4118, 0.8545], ["C", "8f", 0.0222, 0.2976, 0.8542], ["C", "8f", 0.1146, 0.0051, 0.2326], ["C", "8f", 0.1157, 0.0621, 0.7342], ["C", "8f", 0.12, 0.2124, 0.2893], ["C", "8f", 0.1244, 0.1458, 0.2925], ["C", "8f", 0.2428, 0.0969, 0.7223], ["O", "8f", 0.0298, 0.3545, 0.5799], ["O", "8f", 0.1619, 0.4363, 0.3128], ["O", "8f", 0.2464, 0.3433, 0.2469]], "relaxed_in": "r²SCAN+rVV10", "starting_structure": "a measured one from the Crystallography Open Database"}, "values": {"filled_shells": {"N 2p": {"electrons_per_atom": 3.7, "centre_eV": -4.24, "lower_mark_eV": -9.6, "upper_mark_eV": -1.0}, "H 1s": {"electrons_per_atom": 0.7, "centre_eV": -5.36, "lower_mark_eV": -9.8, "upper_mark_eV": -2.3}, "Cd 4d": {"electrons_per_atom": 10.0, "centre_eV": -6.06, "lower_mark_eV": -6.8, "upper_mark_eV": -4.3}, "C 2p": {"electrons_per_atom": 2.7, "centre_eV": -4.8, "lower_mark_eV": -9.3, "upper_mark_eV": -1.0}, "O 2p": {"electrons_per_atom": 4.7, "centre_eV": -2.97, "lower_mark_eV": -7.1, "upper_mark_eV": -0.2}}, "shares_within_0.3_eV_of_the_valence_band_top_percent": {"O 2p": 67, "C 2p": 25, "N 2p": 3, "Cd 4d": 2, "H 1s": 1, "the rest": 2}, "shares_within_0.3_eV_of_the_conduction_band_bottom_percent": {"C 2p": 79, "N 2p": 15, "O 2p": 2, "the rest": 4}, "shares_of_the_highest_filled_state_percent": {"O 2p": 78, "C 2p": 16, "Cd 4d": 3, "N 2p": 2, "the rest": 1}, "shares_of_the_lowest_empty_state_percent": {"C 2p": 79, "N 2p": 15, "O 2p": 1, "the rest": 4}}, "ground_state": {"method": "r²SCAN+rVV10", "program": "our DFT code", "energy_above_hull_meV_per_atom": 193, "magnetic_order": "none"}, "run_times": {"this_property": ["Our DFT code, r²SCAN+rVV10 single point with density of states (80 atoms, 36 k-points, 392-point k-mesh for the density of states): 3.0 min on 16 vCPUs (AMD EPYC)."]}}